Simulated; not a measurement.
{"property": "capture of carriers at a defect's level", "host": "α-Al₂O₃", "formula": "Al2O3", "space_group": "R-3c", "defect": "Si on a site of Al next to Y on a site of Al", "symbol": "Si_Al–Y_Al", "level": "(+1/0)", "series": ["Capture at the levels of Si_Al–Y_Al in α-Al₂O₃", "Capture at the (+1/0) level of Si_Al in α-Al₂O₃, alone and with a neighbouring defect", "Capture at the (+1/0) level of Y_Al in α-Al₂O₃, alone and with a neighbouring defect"], "method": "Every value is calculated by DFT, and not measured, in our plane-wave PAW DFT code. Each is under its method's name: the screened hybrid HSE06; DD-r²SCAN, which is r²SCAN with a share of 1/ε∞ = 0.322 of unscreened exact exchange; the middle-range hybrid HISS; or plain r²SCAN, whose gap is too narrow. The cell has 190 sites, on r²SCAN's lattice, with one mean-value k-point and smooth cutoffs centred on 510 eV (HSE06 and HISS) and 540 eV (DD-r²SCAN and r²SCAN). Each charge's start came from a search of many sites, shapes and spins in r²SCAN and HSE06, on an earlier build. HSE06 relaxed those starts. To find two states that a downhill path joins, one charge's structure is then given the other charge and relaxed. Each method relaxed both states at those spins, and followed each along the line through the minima, with closed shells kept unpolarised. Lower electronic states were searched for at both minima's structures, and not at the other points. The points take a looser SCF tolerance than the default, which moved a test's energy by under 0.2 meV. Where the carrier leaves its orbital on the defect, the difference of the two curves is extended as a straight line. Levels have Kumagai and Oba's correction (Phys. Rev. B 89, 195205), and count from that method's own band edges. The ions beyond the cell are added, as a second vibration that a point charge displaces, to the relaxation energies, Huang–Rhys factors, light, barriers and cross-sections. Cross-sections follow Alkauskas, Yan and Van de Walle (Phys. Rev. B 90, 075202), on each method's anharmonic curves. All take HSE06's electron–phonon coupling with the bands within 26 meV of the edge, uncorrected for the cell's charge, and a point charge's Sommerfeld factor at HSE06's harmonic mean mass. That analysis is by our own code. There is no spin–orbit coupling, dispersion term, vibrational entropy or narrowing of the gap by vibrations.", "lab_check": {"result": "This kind missed most of the marks that were set before it was compared with measurements. Only its levels passed. The figures are HSE06's, mostly for Si, Ge and GaN, and no gate oxide or silicon nitride was checked.", "levels": "Passed in HSE06 and DD-r²SCAN, and missed in the other two. 55 of 57 were found, and missed by 0.13 eV on average (10% of the gap), and by up to 0.67. DD-r²SCAN's missed by 0.13, HISS's by 0.18 and r²SCAN's by 0.28. Differences within a host missed by 0.14 eV, which is 90% of their mean size, though those over 0.2 eV had the right sign in 93% of pairs. The only three in oxides (Ga₂O₃ and ZnO) were all about 0.4 eV too shallow (34 to 71% of their depth). HSE06's gaps of GaN and AlN are 8% too narrow, and the other hybrids' 5 to 16% too wide. Oxides' gaps may be further off.", "relaxation_energies": "Missed. 20 were too large by 0.17 eV on average (53% of the measured mean), as an offset and not a factor, and the other hybrids' were larger still. In GaN about 0.07 eV of that comes from how the measured ones are defined. Changes within a host were good to 28%, and those over 0.1 eV had the right sign in 96% of pairs. Ten phonon energies were 37% too low, largely as they leave out the ions beyond the cell.", "light": "Missed. All 16 energies were too low, by 0.45 eV on average (17%; DD-r²SCAN's missed by 12% and HISS's by 11%) and by up to 1.3 in ZnO, though changes over 0.2 eV within a host all had the right sign. Ten widths in GaN were within 11% on average, but their order was unreliable.", "cross_sections": "Missed badly. 30 of 44 got a value. The 16 that release under three times their relaxation energy were off by a median factor of 10, and by up to 10⁵. The other 14 were off by a median factor of about 6,000, and by up to 10¹⁰ or more, nearly all too low, as were all 7 at attractive centres.", "barriers": "Missed. The cross-sections' own had a value for only 11, which missed by 0.02 eV on average, or as much as their size. Of the 16 classical barriers on the curves, 8 were under 0.1 eV, and the rest were 0.12 to 2.3 eV. So a high barrier or a small cross-section here doesn't show that the real capture is slow."}, "known_error": "A random sample, of 69 levels of 25 defects, was repeated in HSE06 in a cell about twice as large, at one k-point. In gaps over 2 eV the levels moved by 0.3% of the gap on average, the relaxation energies by 1.5% of their mean and the barriers by 5% of theirs. In narrower gaps those were 1.3%, 7% and 27%, the last mostly in a few cases. Cross-sections typically moved under twofold, but at worst by over 10⁵ (in Ge). By the later, fuller set of those repeats, about one in nine distances between the minima, and one in seven Huang–Rhys factors, moved by 10% or more. Searching 26 crossings in all coordinates changed their barriers by about 20% of their mean, and lowered 5 by over 0.1 eV. In a small cell, VASP's HSE06 repeated 172 sums of the two relaxation energies to 0.3% of their mean in the wider gaps, and to 0.5% in the narrower. In one more it ended in another electronic state, and was 55% higher. A barrier that rests on an extended curve is rough. Searching 61 defects again, with three times the random moves, found a lower state at 7 of their 183 stable charges (4%).", "definitions": "Q is the mass-weighted distance along the straight line from the higher charge's minimum (x = 0) to the lower's (x = 1). A charge's relaxation energy is its energy at the other's structure above its own minimum. Its phonon energy is from the cell's curvature along Q about that minimum, and its Huang–Rhys factor counts the phonons in its relaxation. A barrier on the curves is the least classical energy at which the two states meet, with the carrier at its band's edge. Tunnelling or a crossing off the line can make a real activation energy far lower, and a repulsive centre's field adds to it. Marcus's is (released − λ)²/4λ, for the mean relaxation energy λ, where the two are within twofold. A capture is inverted if it releases more than the final charge's relaxation energy. Light's energies are vertical ones, between the level and that band's edge. They're given where they lie in the gap and both charges keep the carrier on the defect, and don't show that it glows. A width is at half height, for a Gaussian. It takes one vibration along the line for all those in the cell, and so is narrower than they would give wherever soft and stiff ones both take part. A cross-section is for direct capture by many phonons alone, into one final structure, and is the coefficient over √(3kT/m), with the density-of-states mass. It leaves out capture through excited or hydrogen-like states, other vibrations, Auger capture and light, so a real one can be far larger. The carrier is taken to be in its band, though many oxides trap holes by themselves. A host's atom between the sites, with an empty site beside it, has sometimes just swung aside by about 1 Å, with its bonds whole. A small v is a vacancy.", "notes_with_values_in_HSE06_unless_they_name_another_method": ["Some of these results are doubtful; see the notes after them."], "band_gap_eV": {"HSE06": 8.11, "DD-r²SCAN": 10.15, "HISS": 9.45, "r²SCAN": 7.15}, "level_above_valence_band_eV": {"HSE06": 7.3, "DD-r²SCAN": 8.26, "HISS": 7.93, "r²SCAN": 6.46}, "distance_between_the_minima_u½Å": {"HSE06": 5.94, "DD-r²SCAN": 6.17, "HISS": 6.08, "r²SCAN": 6.14}, "longest_move_of_an_atom_Å": {"HSE06": 0.5, "DD-r²SCAN": 0.51, "HISS": 0.5, "r²SCAN": 0.52}, "part_of_each_relaxation_energy_from_ions_beyond_the_cell_eV": 0.39, "states": [{"charge": 1, "net_spin_μB": 0, "structure_in_HSE06": "One Si lies on a 6-fold site of Al, with 6 O at 1.79 to 1.85 Å. One Y lies 0.40 Å from a 6-fold site of Al, with 8 O at 2.05 to 3.00 Å. Those two atoms are 2.96 Å apart.", "relaxation_energy_eV": {"HSE06": 3.45, "DD-r²SCAN": 3.66, "HISS": 3.68, "r²SCAN": 3.4}, "phonon_energy_meV": {"HSE06": 37, "DD-r²SCAN": 38, "HISS": 38, "r²SCAN": 35}, "Huang_Rhys_factor": {"HSE06": 87.0, "DD-r²SCAN": 90.0, "HISS": 90.0, "r²SCAN": 88.0}}, {"charge": 0, "net_spin_μB": 1, "structure_in_HSE06": "One Si lies on a 6-fold site of Al, with 3 O at 1.71 Å. One Y lies on a 6-fold site of Al, with 6 O at 2.14 to 2.17 Å. Those two atoms are 2.78 Å apart.", "relaxation_is_a_rough_one_from_an_extended_curve_in": "HSE06, DD-r²SCAN, HISS and r²SCAN", "relaxation_energy_eV": {"HSE06": 2.59, "DD-r²SCAN": 3.56, "HISS": 3.57, "r²SCAN": 2.97}, "phonon_energy_meV": {"HSE06": 27, "DD-r²SCAN": 28, "HISS": 28, "r²SCAN": 26}, "Huang_Rhys_factor": {"HSE06": 85.0, "DD-r²SCAN": 120.0, "HISS": 120.0, "r²SCAN": 100.0}}], "electron_capture": {"reaction": "Si_Al–Y_Al(+1) + e⁻ → Si_Al–Y_Al(0)", "centre": "attractive", "energy_released_eV": {"HSE06": 0.82, "DD-r²SCAN": 1.89, "HISS": 1.51, "r²SCAN": 0.69}, "barrier_rests_on_an_extended_curve_in": "HSE06, DD-r²SCAN, HISS and r²SCAN", "Marcus's_barrier_eV": {"HSE06": 0.4, "DD-r²SCAN": 0.2, "HISS": 0.31, "r²SCAN": 0.49}, "absorbed_light_that_frees_the_carrier_eV": {"HSE06": 4.27, "DD-r²SCAN": 5.55, "HISS": 5.2, "r²SCAN": 4.09}, "doubts_on_the_cross_section": "An attractive centre often captures much faster through its hydrogen-like states.", "direct_multiphonon_cross_section_at_300_K_cm²": {"HSE06": 1.5e-19, "DD-r²SCAN": 1.8e-16, "HISS": 1.6e-18, "r²SCAN": 2.1e-21}, "its_range_among_the_hybrids_in_decades": 3.1, "in_HSE06": {"coupling_eV_per_u½Å": 0.09, "coupling_taken_at": "Si_Al–Y_Al(0)", "Sommerfeld_factor_at_300_K": 10.0, "coefficient_at_300_K_cm³_per_s": 2.8e-12, "cross_section_cm²": {"150 K": 3e-24, "450 K": 1.2e-17}, "its_activation_energy_near_300_K_eV": 0.33}}, "hole_capture": {"reaction": "Si_Al–Y_Al(0) + h⁺ → Si_Al–Y_Al(+1)", "centre": "neutral", "energy_released_eV": {"HSE06": 7.3, "DD-r²SCAN": 8.26, "HISS": 7.93, "r²SCAN": 6.46}, "barrier_on_the_curves_eV": {"HSE06": "over 2.5", "DD-r²SCAN": "over 2.5", "HISS": "over 2.5"}, "Marcus's_barrier_eV": {"HSE06": 1.51, "DD-r²SCAN": 1.49, "HISS": 1.28, "r²SCAN": 0.84}, "emitted_light_eV": {"HSE06": 3.84, "DD-r²SCAN": 4.59, "HISS": 4.25, "r²SCAN": 3.06}, "its_width_at_0_K_eV": {"HSE06": 0.72, "DD-r²SCAN": 0.72, "HISS": 0.73, "r²SCAN": 0.7}, "direct_multiphonon_cross_section_at_300_K_cm²": {"HSE06": "under 1e-24", "DD-r²SCAN": "under 1e-24", "HISS": "under 1e-24", "r²SCAN": "under 1e-24"}, "in_HSE06": {"coupling_eV_per_u½Å": 0.046, "coupling_taken_at": "Si_Al–Y_Al(0)", "Sommerfeld_factor_at_300_K": 1.0}}, "agreement_between_methods": {"the_level_lies": {"in the gap's upper half": "HSE06, DD-r²SCAN, HISS and r²SCAN"}, "the_lower_barrier_on_the_curves_is": {"the electron's": "HSE06, DD-r²SCAN, HISS and r²SCAN"}, "the_electron's_capture_is": {"not inverted": "HSE06, DD-r²SCAN, HISS and r²SCAN"}, "the_hole's_capture_is": {"inverted": "HSE06, DD-r²SCAN, HISS and r²SCAN"}, "range_of_λ_among_the_hybrids_as_percent_of_its_mean": 18}, "atoms_in_HSE06": {"orbital_that_takes_the_carrier": "By Löwdin's projections at x = 0.4 and one k-point, which can make like atoms differ, it has 33% on Si1 (mostly s), 7% on O4 (mostly p), 7% on O5 (mostly p), 7% on O6 (mostly p) and 6% on Y1 (mostly d), and 9% on the half of the atoms that is furthest from the defect.", "bonds_and_near_distances_that_change_most_Å_from_+1_to_0": ["O10–Y1 3.001 → 3.517", "O11–Y1 3.002 → 3.517", "O12–Y1 3.002 → 3.517", "O4–Si1 1.851 → 2.355", "O5–Si1 1.852 → 2.355", "O6–Si1 1.852 → 2.356"], "columns": "atom | place at x = 0, in Å from the defect's middle | move to x = 1, in Å | moments at x = 0 and 1, in μB | Bader charges likewise", "nearest_atoms": ["Si1 | 0.00 0.00 1.48 | 0.00 0.00 0.32 | 0.00 0.40 | 3.30 2.49", "Y1 | 0.00 0.00 -1.48 | 0.00 0.00 0.50 | 0.00 0.10 | 2.21 2.19", "O1 | -0.69 1.39 2.36 | -0.01 0.03 0.08 | 0.00 0.03 | -1.71 -1.72", "O2 | -0.86 -1.30 2.36 | -0.02 -0.02 0.08 | 0.00 0.03 | -1.71 -1.72", "O3 | 1.55 -0.09 2.36 | 0.03 -0.01 0.08 | 0.00 0.03 | -1.71 -1.72", "O4 | -1.46 0.04 0.34 | -0.33 0.01 -0.08 | 0.00 0.10 | -1.67 -1.62", "O5 | 0.69 -1.28 0.34 | 0.15 -0.29 -0.08 | 0.00 0.10 | -1.67 -1.62", "O6 | 0.76 1.24 0.34 | 0.17 0.28 -0.08 | 0.00 0.10 | -1.67 -1.62", "O7 | -1.09 1.67 -1.95 | 0.03 -0.11 -0.04 | 0.00 0.00 | -1.65 -1.67", "O8 | -0.90 -1.78 -1.95 | 0.08 0.08 -0.04 | 0.00 0.00 | -1.65 -1.67", "O9 | 1.99 0.11 -1.95 | -0.10 0.03 -0.04 | 0.00 0.00 | -1.65 -1.67", "O10 | 0.90 -1.35 -4.00 | 0.03 -0.02 -0.08 | 0.00 0.00 | -1.72 -1.73", "O11 | -1.62 -0.10 -4.00 | -0.03 -0.01 -0.08 | 0.00 0.00 | -1.72 -1.73", "O12 | 0.72 1.45 -4.00 | 0.00 0.04 -0.08 | 0.00 0.00 | -1.72 -1.73"]}, "curves_in_HSE06": {"columns": "x | Q in u½Å | the cell's energy in eV above its own minimum, of Si_Al–Y_Al(+1) | of Si_Al–Y_Al(0). Brackets mark a point that the curve leaves out, as one charge's electrons are changing their state there or before it, and a dash one that wasn't obtained.", "points": ["-0.55 | -3.26 | 2.649 | (3.563)", "-0.43 | -2.54 | 1.441 | (2.364)", "-0.30 | -1.78 | 0.635 | (1.564)", "-0.18 | -1.05 | 0.200 | (1.132)", "0.00 | 0.00 | 0.000 | (0.921)", "0.20 | 1.19 | 0.192 | (1.020)", "0.40 | 2.38 | 0.674 | 0.914", "0.60 | 3.57 | 1.345 | 0.459", "0.80 | 4.75 | 2.149 | 0.119", "1.00 | 5.94 | 3.059 | 0.000", "1.22 | 7.24 | 4.167 | 0.148", "1.44 | 8.54 | 5.415 | 0.608", "1.66 | 9.86 | 6.838 | 1.408", "1.89 | 11.23 | 8.518 | 2.607"]}, "host_crystal": {"primitive_cell_Å": ["-4.7596 0.0000 0.0000", "2.3798 -4.1219 0.0000", "-2.3798 1.3740 4.3321"], "supercell_matrix": [[-2, -3, -1], [0, 2, -1], [3, 0, -1]], "nearest_image_Å": 12.7, "means_over_directions_in_r²SCAN": {"optical_permittivity": 3.1, "static_permittivity": 10.1, "mean_longitudinal_optical_phonon_meV": 108}, "masses_of_one_band_and_valley_in_HSE06": {"electron": {"density_of_states": 0.38, "harmonic_mean": 0.38}, "hole": {"density_of_states": 2.1, "harmonic_mean": 0.9}}}, "notes_on_the_results": {"notes_with_values_in_HSE06_unless_they_name_another_method": ["Si_Al–Y_Al(0) is never the lowest charge (a negative U), by at least 0.67 eV: +1 and -1 are equal at 6.63 eV from the valence band's edge."]}, "run_times": ["HSE06 relaxation and search for lower electronic states in our DFT code, 3 runs (190 atoms): 18 to 24 s each on one H100.", "HSE06 in our DFT code: both charges' relaxations, the points of both curves, and the searches for lower electronic states (190 atoms): 184 s on one H100.", "HSE06 relaxation of the perfect supercell, and band edges in the primitive cell, in our DFT code (190 atoms): 22 s on one H200.", "HSE06 electron–phonon couplings with the band edges in our DFT code (190 atoms): 77 s on one H100.", "DD-r²SCAN in our DFT code: both charges' relaxations, the points of both curves, and the searches for lower electronic states (190 atoms): 230 s on one H100.", "DD-r²SCAN relaxation of the perfect supercell, and band edges in the primitive cell, in our DFT code (190 atoms): 14 s on one H200.", "HISS in our DFT code: both charges' relaxations, the points of both curves, and the searches for lower electronic states (190 atoms): 251 s on one H100.", "HISS relaxation of the perfect supercell, and band edges in the primitive cell, in our DFT code (190 atoms): 28 s on one H200.", "r²SCAN in our DFT code: both charges' relaxations, the points of both curves, and the searches for lower electronic states (190 atoms): 894 s on 32 vCPUs (AMD EPYC 9755).", "r²SCAN relaxation of the perfect supercell, and band edges in the primitive cell, in our DFT code (190 atoms): 12 s on 32 vCPUs (AMD EPYC)."]}